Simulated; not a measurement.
{"formula": "Ti2NbSi", "space_group": "Cmcm", "property": "optical response and colour of a metal", "method": {"name": "r²SCAN", "program": "dft", "known_error": "In our tests on 21 metals, its reflectance near 633 nm missed the measured one by 4 percentage points in the median, but by 19 to 28 in copper, TiN and AuAl₂, and in an earlier test by 38 in VN."}, "notes": ["The spectrum is that of independent particles, without local fields or spin–orbit coupling. The free electrons' damping isn't calculated, but taken as 0.1 eV. The transitions between bands are smeared by 0.1 eV, and their lifetimes, which would smooth peaks and dips, are left out.", "A reflectance is a flat surface's at normal incidence, and the colour is that of its mirror reflection in daylight. They and ε are means over polarisations. The film is free-standing and has that mean ε, and the sunlight is AM1.5G. The sphere is far smaller than the wavelength, and a value for a range is a mean over photon energy.", "The lowest plasmon is taken as the first energy at which ε₁ rises through zero with an ε₂ under 2, or under 5 if that zero is sharp. The strongest peak of energy loss can lie far higher. Over 8 eV ε₁ often grazes zero, so the plasmon can be many eV wide, and another zero could have counted. Its energy hasn't been tested against measurement."], "structure": {"cell": {"a": 3.443, "b": 9.725, "c": 7.793}, "sites": [["Ti", "8f", 0, 0.1356, 0.0404], ["Nb", "4c", 0, 0.4427, 0.25], ["Si", "4c", 0, 0.7327, 0.25]], "relaxed_in": "r²SCAN", "starting_structure": "a calculated one from the Alexandria database"}, "values": {"unscreened_plasma_energy_of_free_electrons_eV": 3.08, "least_unscreened_plasma_energy_over_polarisations_eV": 2.49, "polarisation_of_plasmon_and_onset": "along a", "lowest_plasmon_eV": 19.01, "interband_onset_eV": null, "reflectance_percent": {"450 nm": 51, "550 nm": 54, "633 nm": 56, "650 nm": 57}, "permittivity_at_633_nm": {"ε1": 0.78, "ε2": 25}, "interband_ε2": {"0.5 eV": 68, "0.75 eV": 54, "1 eV": 33, "1.25 eV": 33, "1.5 eV": 29, "2 eV": 24, "3 eV": 17, "5 eV": 8.3}, "colour_CIELAB": {"L*": 79, "a*": 1, "b*": 3, "C*": 3}, "sunlight_absorbed_by_an_opaque_piece_percent": 42, "daylight_through_a_10_nm_film_percent": 21, "width_of_hyperbolic_range_eV": 0.0, "absorption_of_a_small_sphere_in_water_um2_per_um3": {"400 to 700 nm": 13, "700 to 1350 nm": 4.6}, "mean_interband_ε2_from_800_to_2500_nm": 42}, "ground_state": {"method": "r²SCAN", "program": "dft", "energy_above_hull_meV_per_atom": 26, "magnetic_order": "none"}, "notes_on_the_results": {"notes": ["The free electrons' plasma energy is 3.08 eV (3.5 along a, 2.5 along b and 3.2 along c). The plasmon is given for light polarised along a, where the crystal conducts best. That polarisation's ε₁ first rises through zero at 0.45 eV, but with an ε₂ of 80 that is too damped to count as a plasmon. The lowest zero that is sharp, or has little loss, is the plasmon at 19.01 eV.", "For light polarised along a, the ε₂ of the transitions between bands is already over 1 at 0.3 eV, the lowest energy that is looked at, so no onset is given. A clear window, in which it stays under 1 just above the plasmon, is looked for only where the plasmon lies under 5 eV.", "At 633 nm, depending on the polarisation, it reflects 56% along a, 60% along b and 53% along c, a contrast of 7 points.", "The absorption of a small sphere of it in water has no strong, clear peak between 0.5 and 5 eV, but rises to 63 μm² per μm³ by 5 eV. The sphere's plasmon needs ε₁ near −3.5 and a small ε₂.", "From 1.84 eV to 3.36 eV, ε₁ is negative for one polarisation and positive for another, and that is the widest of several such stretches. But to count as hyperbolic it has to be larger in size than ε₂ in both, and no such range is 0.05 eV wide. Within that stretch it comes nearest at 2.24 eV, where ε is −3.1 + 20i along a, −1.2 + 20i along b and 5.3 + 20i along c."]}, "run_times": {"this_property": ["r²SCAN single point with independent-particle optics (8 atoms, 432 k-points, 70 empty bands, k·p interpolation between the k-points): 14 min on 4 vCPUs (AMD EPYC)."]}}